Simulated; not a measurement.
{"property": "binding energies and charge levels of a defect pair", "host": "cuprite Cu₂O", "formula": "Cu2O", "space_group": "Pn-3m", "defect": "a vacancy of O next to a vacancy of O", "symbol": "v_O–v_O", "method": "The defects' values and the gaps are calculated by DFT, and not measured. The main ones are the hybrid HSE06's, with r²SCAN's beside them where those were obtained. The program is the DFT code, a plane-wave PAW code, at 420 eV, with one mean-value k-point in each supercell. In every functional the cell is held at r²SCAN's lattice, and the host's sites and the distances between them are r²SCAN's. At each charge r²SCAN relaxed many starts in the small cell (sites, bonds made or broken, spins and random moves), and the best of those in the main cell. HSE06 then relaxed the best few at the charges that might be stable, with further starts where a carrier might settle on one atom. Charged cells have Kumagai and Oba's correction (Phys. Rev. B 89, 195205), by our own code, with the static permittivity. Band edges are the perfect crystal's in the same functional, a hybrid's from a coarse mesh plus r²SCAN's change to a fine one, and they aren't shifted to the measured gap. As a check of the size, r²SCAN's lowest structures were relaxed again in the large cell. There is no spin–orbit coupling, dispersion term or vibrational energy. Each run's spin is collinear and fixed. Open shells with no net spin were tried only on dangling bonds in a covalent crystal, or where some moments had turned over by themselves. Holes on separate anions were mostly tried only with parallel spins, so their net spin is undecided.", "known_error": "Against 60 measured levels of pairs, most of them in Si and none a deep one in an oxide, this method's HSE06 missed by 0.09 eV on average and by at most 0.42, so close levels or spins may be in the wrong order, and 14 of the 60 came out metastable or at or beyond a band's edge. Against 18 measured binding energies HSE06 missed by 0.21 eV on average and by at most 0.74, nearly always binding too strongly. Other functionals' values weren't checked against measurements. Levels in wide-gap oxides and nitrides are probably less sure, since they move with the share of exact exchange. The large cell moved about 95% of r²SCAN's levels and bindings by 0.09 eV or less, though it tends to move a layered host's further. Searching 61 defects again, with three times the random moves, found a lower state in HSE06 for 5 of them, by 0.2 to 0.5 eV, and at 7 of 183 stable charges.", "definitions": "The two parts are nearest neighbours of their kinds of site, and an interstitial lies beside its partner or on an atom beside it. A binding energy is the separate parts' energy less the pair's, so it's positive where they attract. At a fixed charge the parts share it in the cheapest way that their counted states allow, which may leave a hole (h⁺) or an electron (e⁻) to the crystal. At a given Fermi level each has its own stable charge, and electrons come and go at that level. A neutral defect is the lowest of its neutral state and its charged ones with their carriers given to the crystal, at the band's edge or self-trapped. Each charge has the lowest sites, shape and spin that were found for it, so a level may join states on unlike sites. Levels are thermodynamic. Stable charges, structures and unlabelled values are HSE06's. A level at or just beyond an edge is of a localised state, and may lie inside the real gap, above all where HSE06's is too narrow. Another functional's values are for the same charges, from its own valence band, and may lie outside its own gap. They're left out where no such state was obtained in it, or its lowest isn't counted. A state isn't counted if a carrier has over 30% of its weight spread on the far half of the atoms, so shallow, hydrogen-like levels are missing, and such a donor or acceptor shows as charged across the gap. Nor is one in which the host breaks down at an extreme charge, by joining its anions with more holes than the parts bring or by further atoms leaving their sites, though most that have a milder charge's shape do count, as do most pairs with v_O at +2. Such states weren't searched in full. A state's energy is its cell's less the perfect cell's, with its electrons exchanged at the valence band's top and no reservoir for its atoms. Its nearest atoms are in Å from its middle. An atom's moment is the spin in its share of the cell, which can be a neighbour's dangling bond's. A small v is a vacancy.", "notes_with_values_in_HSE06_unless_they_name_another_method": [], "band_gap_eV": {"HSE06": 2.03, "r2SCAN": 0.79}, "binding_energies": {"at_fixed_charge": [{"reaction": "v_O(0) + v_O(0) → v_O–v_O(0)", "binding_eV": {"HSE06": 0.0, "r2SCAN": -0.04, "r2SCAN_in_the_large_cell": 0.1}}, {"reaction": "v_O(0) + v_O(0) + e⁻ → v_O–v_O(-1)", "binding_eV": {"HSE06": 0.14}}], "by_fermi_level_in_HSE06": [{"fermi_level": "the valence band's top", "reaction": "v_O(0) + v_O(0) → v_O–v_O(0)", "binding_eV": {"HSE06": 0.0}}, {"fermi_level": "mid-gap", "reaction": "v_O(0) + v_O(0) → v_O–v_O(0)", "binding_eV": {"HSE06": 0.0}}, {"fermi_level": "the conduction band's bottom", "reaction": "v_O(0) + v_O(0) + e⁻ → v_O–v_O(-1)", "binding_eV": {"HSE06": 0.14}}], "between_neutral_defects_in_HSE06": {"binding_eV": {"HSE06": 0.0}, "with_their_carriers_in_the_crystal": []}}, "stable_charges_in_HSE06": [0, -1], "charge_transition_levels": [{"transition": "(0/-1)", "above_valence_band_eV": {"HSE06": 1.89}, "below_conduction_band_in_HSE06_eV": 0.14}], "parts_alone": {"v_O": {"stable_charges_in_HSE06": [0], "charge_transition_levels": []}}, "states": [{"method": "HSE06", "charge": 0, "stable_for_fermi_levels_eV": [0.0, 1.89], "net_spin_μB": 0, "structure": "A 4-fold site of O is empty. A 4-fold site of O is empty. The two empty sites are 3.68 Å apart. Of the host's other atoms, these have drawn together: Cu–Cu from 3.00 to 2.50 Å, Cu–Cu from 3.00 to 2.45 Å, Cu–Cu from 3.00 to 2.45 Å, Cu–Cu from 3.00 to 2.50 Å and Cu–Cu from 3.00 to 2.50 Å, and 7 more pairs.", "energy_eV": {"HSE06": 1133.774}, "of_which_Kumagai_Oba_correction_eV": 0, "nearest_atoms": ["Cu -1.93 -1.92 1.91", "Cu 1.93 1.92 -1.91", "Cu 0.15 1.88 -0.15", "Cu -0.15 -1.88 0.15", "Cu -0.15 -0.15 1.89", "Cu 0.15 0.15 -1.89", "Cu 1.88 0.15 -0.15", "Cu -1.88 -0.15 0.15"], "next_state_found": {"method": "HSE06", "higher_by_eV": {"HSE06": 0.11}, "net_spin_μB": 0, "structure": "A 4-fold site of O is empty. A 4-fold site of O is empty. The two empty sites are 4.25 Å apart. Of the host's other atoms, these have drawn together: Cu–Cu from 3.00 to 2.47 Å, Cu–Cu from 3.00 to 2.47 Å, Cu–Cu from 3.00 to 2.48 Å, Cu–Cu from 3.00 to 2.46 Å and Cu–Cu from 3.00 to 2.47 Å, and 7 more pairs."}}, {"method": "HSE06", "charge": -1, "stable_for_fermi_levels_eV": [1.89, 2.03], "net_spin_μB": 1, "structure": "A 4-fold site of O is empty. A 4-fold site of O is empty. The two empty sites are 3.68 Å apart. Of the host's other atoms, these have drawn together: Cu–Cu from 3.00 to 2.41 Å, Cu–Cu from 3.00 to 2.41 Å, Cu–Cu from 3.00 to 2.41 Å, Cu–Cu from 3.00 to 2.41 Å and Cu–Cu from 3.00 to 2.41 Å, and 1 more pairs. Its largest moments, in μB, are 0.10 on Cu and 0.10 on Cu.", "energy_eV": {"HSE06": 1135.66}, "of_which_Kumagai_Oba_correction_eV": 0.263, "nearest_atoms": ["Cu 1.92 1.92 -1.92", "Cu -1.92 -1.93 1.92", "Cu -0.12 -1.82 0.12", "Cu 0.12 1.82 -0.12", "Cu 0.13 0.12 -1.83", "Cu -0.13 -0.12 1.83", "Cu 1.82 0.12 -0.12", "Cu -1.83 -0.12 0.12"]}, {"method": "HSE06", "charge": -2, "stable_for_fermi_levels_eV": null, "net_spin_μB": 0, "structure": "A 4-fold site of O is empty. A 4-fold site of O is empty. The two empty sites are 3.68 Å apart. Of the host's other atoms, these have drawn together: Cu–Cu from 3.00 to 2.39 Å, Cu–Cu from 3.00 to 2.39 Å, Cu–Cu from 3.00 to 2.39 Å, Cu–Cu from 3.00 to 2.39 Å and Cu–Cu from 3.00 to 2.39 Å, and 1 more pairs.", "energy_eV": {"HSE06": 1137.986}, "of_which_Kumagai_Oba_correction_eV": 0.866}], "search": {"charges_tried": [-2, -1, 0, 1, 2, 3, 4], "r2SCAN_relaxations_in_the_small_cell": 338, "r2SCAN_relaxations_in_the_main_cell": 18, "HSE06_relaxations": 6}, "host_crystal": {"lattice": "relaxed in r²SCAN", "primitive_cell_Å": ["4.2457 0.0000 0.0000", "0.0000 4.2457 0.0000", "0.0000 0.0000 4.2457"], "atoms_Å": ["Cu 0.0000 0.0000 0.0000", "Cu 0.0000 2.1228 2.1228", "Cu 2.1228 2.1228 0.0000", "Cu 2.1228 0.0000 2.1228", "O 1.0614 1.0614 1.0614", "O 3.1842 3.1842 3.1842"], "static_permittivity_in_r2SCAN_xx_yy_zz": [9.2, 9.2, 9.2], "supercells": {"small": {"atoms": 72, "nearest_image_Å": 10.4}, "main": {"atoms": 120, "nearest_image_Å": 12.7, "matrix": [[-2, 1, 2], [2, -2, 1], [2, 1, 2]], "k_point": [0.23, -0.23, 0.25]}, "large": {"atoms": 240, "nearest_image_Å": 15.9}}}, "run_times": ["search of many r²SCAN relaxations, four at a time, in the small cell, 10 runs (70 to 71 atoms): 432 to 1,980 s each on 16 vCPUs (AMD EPYC).", "r²SCAN relaxation, in the main cell, 19 runs: 57 to 231 s each on 8 vCPUs (AMD EPYC, Intel Xeon).", "HSE06 band edges, in the primitive cell (6 atoms): 10 s on 32 vCPUs (AMD EPYC).", "r²SCAN band edges, in the primitive cell, 2 runs (6 atoms): 4 to 7 s each on 32 vCPUs (AMD EPYC).", "HSE06 relaxation, in the main cell, 7 runs: 5 to 11 s each on one H100.", "r²SCAN relaxation, in the large cell, 2 runs: 5 to 6 s each on one H100."]}